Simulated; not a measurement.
{"formula": "La6As3SeS2", "space_group": "C2/m", "property": "plasma frequency and Fermi velocity", "method": {"name": "r²SCAN+rVV10", "program": "The DFT code and BoltzTraP2 26.3.1", "known_error": "In our tests on 28 metals, its plasma frequencies missed the measured ones by 13% in the median and were mostly too high, most of all in the magnets Fe and FeSn, at 1.7 and 2.6 times the measured."}, "notes": ["BoltzTraP2 interpolated the bands from 9182 irreducible k-points. The sums over the Fermi surface are at 300 K, without spin–orbit coupling. The plasma frequency is Drude's, unscreened. All electrons are taken to have one mean free path λ, which isn't calculated. Correlations that make electrons heavier are left out."], "values": {"plasma_frequency_eV": 3.97, "rms_fermi_velocity_1e5_m_per_s": 6.78, "resistivity_times_mean_free_path_1e-16_ohm_m2": 21.9, "lowest_plasma_frequency_eV": 3.81, "highest_plasma_frequency_eV": 4.22, "resistivity_times_mean_free_path_along_best_axis_1e-16_ohm_m2": 19.8, "resistivity_times_mean_free_path_along_worst_axis_1e-16_ohm_m2": 23.4}, "structure": {"cell": {"a": 18.65, "b": 4.291, "c": 8.559, "beta": 102.85}, "sites": [["La", "4i", 0.1672, 0, 0.0822], ["La", "4i", 0.169, 0, 0.5859], ["La", "4i", 0.4991, 0, 0.2441], ["As", "2a", 0, 0, 0], ["As", "4i", 0.3342, 0, 0.6672], ["Se", "2c", 0, 0, 0.5], ["S", "4i", 0.3328, 0, 0.1662]], "relaxed_in": "r²SCAN+rVV10", "starting_structure": "a calculated one from the Alexandria database"}, "ground_state": {"method": "r²SCAN+rVV10", "program": "dft", "energy_above_hull_meV_per_atom": 5, "magnetic_order": "none"}, "notes_on_the_results": {"notes": ["The plasma frequency is 4.22 eV along [10−1], 3.87 at 23° from the normal to the ab plane and 3.81 along b, with a root mean square of 3.97. On their own k-mesh, these sums have 0.37 states per eV and atom at the Fermi level.", "The resistivity times λ is 19.8 × 10⁻¹⁶ Ω m² at 3° from [10−1], 22.8 at 25° from the normal to the ab plane and 23.4 along b, with a harmonic mean of 21.9."]}, "run_times": {"this_property": ["r²SCAN+rVV10 single point with band energies, 18 runs (12 atoms, 162 k-points): from 16 s (bands at 69 k-points) to 97 s (bands at 1,530 k-points) on 16 vCPUs (AMD EPYC), summing to 18 min.", "BoltzTraP2, band interpolation and Boltzmann transport, 4 runs (12 atoms, 5 bands): from 5 s (69 irreducible k-points) to 9 s (1,171 irreducible k-points) on 4 vCPUs (AMD EPYC), summing to 25 s.", "BoltzTraP2, band interpolation and Boltzmann transport, 2 runs (12 atoms, 5 bands): 27 s (3,554 irreducible k-points) and 3.7 min (9,182 irreducible k-points) on 32 vCPUs (AMD EPYC).", "Together these used 7.0 vCPU-hours."]}}